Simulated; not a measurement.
{"formula": "BeAl2SiN4", "space_group": "I-42m", "property": "point defect", "of": {"defect": "Ga on Be's site"}, "method": {"name": "r²SCAN supercell at one k-point, searched from several starting structures in PBEsol, corrected for its size, and set against HSE06's band edges", "program": "VASP 6.6.1, with our DFT code for the band edges and the permittivity, and pydefect 0.10.1 for the correction", "known_error": "Twenty donors' levels were 0.15 eV from measured ones on average, but the seven deeper than 0.1 eV were 0.4 off and the worst 1.4; formation energies were 0.5 eV off for Schottky and Frenkel pairs, nearly all in halides, and a like calculation of neutral oxygen vacancies was 0.8 eV off."}, "notes": ["Charges from +1 to −1 were calculated, in a supercell of 96 atoms whose images lie 9.9 Å apart. There, at one mean-value k-point, away from Γ, VASP relaxed nine defect structures with PBEsol, and then, with r²SCAN, the best at each charge that the defect held. A relaxation stops, often at its first step in the second functional, once it is predicted to gain under 4 meV more in the first or 8 meV in the second, and that gain is counted. One that runs out of steps may have up to 50 meV left. The size correction (after Kumagai and Oba) uses a static permittivity of 8.1 to 8.8 by axis.", "Aligned by the mean electrostatic potential, HSE06's valence-band top lies 0.69 eV below r²SCAN's, and its conduction-band bottom 0.03 eV below r²SCAN's, whose gap is 4.03 eV with the supercell's settings. Unless it is said below, a deep level stays put while those edges move, so its depth changes by that edge's shift.", "The remaining notes are on the crystal's structure and ground state.", "The gap in r²SCAN is typically 20 to 30% too narrow, by our tests."], "caution": "Some of these results are doubtful; see the notes after them.", "structure": {"cell": {"a": 4.22, "c": 8.446}, "sites": [["Be", "2a", 0, 0, 0], ["Al", "4d", 0, 0.5, 0.25], ["Si", "2b", 0, 0, 0.5], ["N", "8i", 0.2435, 0.2435, 0.3831]], "relaxed_in": "r²SCAN", "starting_structure": "a calculated one from the Alexandria database"}, "values": {"host_band_gap_eV": 4.69, "stable_charges": [1, 0], "transition_levels": [{"charges": "+1/0", "above_valence_band_eV": 4.62, "below_conduction_band_eV": 0.07, "kind": "shallow donor"}], "formation_energy_with_fermi_level_at_valence_band_top_eV": {"+1": -3.13, "0": 1.49}, "formation_energy_with_fermi_level_in_mid_gap_eV": -0.79, "growth_for_these_energies": {"favours_the_defect": "most", "chemical_potentials_from_elements_at_0_K_eV": {"Ga": 0.0, "Be": -1.73}, "in_equilibrium_with": ["the phases into which the crystal would decompose, in its place", "elemental Ga", "solid BeSiN₂ from the Materials Project", "solid GaN from the Materials Project", "solid Si₃N₄ from the Materials Project"]}}, "ground_state": {"method": "r²SCAN", "program": "our DFT code", "energy_above_hull_meV_per_atom": 50, "magnetic_order": "none"}, "notes_on_the_results": {"notes": ["The level (+1/0) is shallow: no deeper state of its electron was found by a search that began in PBEsol, and a hydrogen-like model with a calculated band mass of 0.38 free-electron masses binds it by roughly 0.07 eV.", "At a charge of +1, it has 4 N at 1.92 Å, where Be had 4 N at 1.82 Å.", "These energies put the crystal 50 meV per atom above its competing phases of other formulas, so it is taken as level with them, which narrows the chemical potentials' range or fixes them.", "With the Fermi level at the valence-band top, the formation energy is 7.19 eV at a charge of −1. By these runs that charge is never stable, and in a larger cell the defect may not keep it.", "N₂ is taken as no richer than at 1000 K and 1 bar, and all else is at 0 K. With the Fermi level less than 3.13 eV above the valence-band top its energy is below zero, so it would form until it had pushed the Fermi level back. No growth is in equilibrium with so unstable a crystal. Its own atoms' chemical potentials are on average 0.05 eV higher than those that are used, and one element's may be many times that, which would shift the formation energies, but not the levels.", "Only the nearest neighbours are listed, so longer bonds may be left out. HSE06 often makes so wide a gap too narrow, by a few tenths of an eV or, in the widest, by over 2 eV, so levels may lie further from one edge or both than is given, and one just inside the true gap may be missed. The edges' error also passes into the formation energies of charged states, and of those with a shallow or localised carrier."]}, "run_times": {"this_property": ["Our DFT code, r²SCAN single point (8 atoms, 128 k-points): 5 s on 4 vCPUs (Intel Xeon 6975P-C).", "Our DFT code, HSE06 single point with band energies (8 atoms, 75 k-points, bands at 1 k-point): 6 s on 16 vCPUs (Intel Xeon Platinum 8488C).", "Our DFT code, r²SCAN single point with band energies (8 atoms, 245 k-points, bands at 4 k-points): 7 s on 4 vCPUs (Intel Xeon Platinum 8259CL).", "Our DFT code, r²SCAN DFPT Γ-point phonons, permittivity and Born charges with their ground state (8 atoms, 128 k-points, further k-points of its own for the field's response): 20 s on 4 vCPUs (Intel Xeon Platinum 8124M).", "pydefect, finite-size charge corrections, 14 runs: 2 to 5 s each on 4 vCPUs (AMD EPYC), summing to 36 s.", "Its runs, timed or not, include those on the perfect crystal, and any on an element, but not those behind its hull of competing phases."]}}